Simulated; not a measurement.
{"formula": "Nd2Te3", "space_group": "Pnma", "property": "relaxed structure and ground state", "method": {"name": "BEEF-vdW", "program": "VASP 6.6.1", "in_general": "The crystal is relaxed with density functional theory in VASP, a plane-wave PAW code, using BEEF-vdW, a nonlocal van der Waals functional that was trained on molecules, solids and surfaces, with spin. DFT starts from a learned potential's guess (PET-MAD or PET-OMat) where that lies near the starting structure, and from the starting structure too where the guess goes far. A few collinear magnetic orders are tried wherever a moment survives, and the relaxation keeps the starting symmetry unless such an order lowers it. All this is at 0 K, for perfectly ordered crystals, without zero-point energy, spin–orbit coupling or a Hubbard U. VASP gives the energies, forces and stresses, and our own optimiser moves the atoms and the cell, with the stress corrected for the finite cutoff.", "caveats": ["Holding 4f in the core can leave false steps in formation energy against La and Lu, which keep it in the valence. We haven't measured them in BEEF-vdW. A frozen 4f shell overstates the lanthanides' contraction. In our r²SCAN tests against measured cells, insulators' volumes were typically 2% too large with Pr or Nd and 1 to 2% too small with Dy to Tm, against 0.5% too large with Y, La or Lu.", "Spin–orbit coupling, which is left out, may narrow or close this gap. In our tests on 257 tellurides, pooled over methods from PBE and r²SCAN to hybrids and G₀W₀, it took 0.2 eV off the gap in the median, and up to 0.6.", "Our PAW files hold the 4f electrons of Nd in the core, as those of a trivalent ion, so its 4f moments and levels are left out unless a method treats that shell by name."]}, "notes": ["Nd is calculated as trivalent, with its 4f electrons held in the core, so their moment and levels are left out.", "Holding 4f in the core can leave false steps in formation energy against La and Lu, which keep it in the valence. We haven't measured them in BEEF-vdW. A frozen 4f shell overstates the lanthanides' contraction. In our r²SCAN tests against measured cells, insulators' volumes were typically 2% too large with Pr or Nd and 1 to 2% too small with Dy to Tm, against 0.5% too large with Y, La or Lu."], "structure": {"cell": {"a": 12.427, "b": 4.452, "c": 12.143}, "sites": [["Nd", "4c", 0.0169, 0.25, 0.1877], ["Nd", "4c", 0.1962, 0.25, 0.4983], ["Te", "4c", 0.1188, 0.25, 0.9434], ["Te", "4c", 0.275, 0.25, 0.1967], ["Te", "4c", 0.4572, 0.25, 0.8765]], "relaxed_in": "BEEF-vdW", "starting_structure": "a measured one from the Crystallography Open Database", "before_relaxation": {"space_group": "Pnma", "cell": {"a": 12.186, "b": 4.387, "c": 11.869}, "sites": [["Nd", "4c", 0.0153, 0.25, 0.1876], ["Nd", "4c", 0.196, 0.25, 0.4993], ["Te", "4c", 0.1196, 0.25, 0.9431], ["Te", "4c", 0.274, 0.25, 0.2], ["Te", "4c", 0.4562, 0.25, 0.8764]]}}, "values": {"volume_Å3_per_atom": 33.59, "density_g_per_cm3": 6.64, "formation_energy_eV_per_atom": -1.451, "band_gap_eV": 0.08, "least_direct_gap_eV": 0.08, "magnetic_order_without_4f_moments": "none"}, "measured": ["Measured at 153 K: a = 12.186 Å, b = 4.387 Å and c = 11.869 Å (Ijjaali and Ibers, Acta Crystallographica C, 2002; COD 2012921). The relaxed volume is 5.9% larger. In the measured cell, the relaxed fractional coordinates put every atom within 0.05 Å of its measured place."], "notes_on_the_results": {"notes": ["Relaxed Nd₂Te₃: space group Pnma, 20 atoms in the primitive cell, 33.59 Å³ per atom, 6.64 g/cm³", "Neighbours: Nd1 has 7 Te (5 at 3.21, 1 at 3.23 and 1 at 3.32 Å). Nd2 has 8 Te (7 at 3.27 to 3.34 and 1 at 3.79 Å). Te1 has 5 Nd (2 at 3.21, 1 at 3.23 and 2 at 3.27 Å). Te2 has 5 Nd (4 at 3.21 to 3.32 and 1 at 3.79 Å). Te3 has 5 Nd (2 at 3.21, 2 at 3.28 and 1 at 3.34 Å).", "Formation energy: −1.451 eV per atom, from double hcp Nd (space group P6_3/mmc) and trigonal Te (space group P3_121).", "Magnetism: no moments. No lower state came from starting with parallel spins. Nd's 4f moment is left out, since its 4f electrons are held in the core.", "Band gap (BEEF-vdW): 0.08 eV, direct, at Γ. Spin–orbit coupling, which is left out, may narrow or close this gap. In our tests on 257 tellurides, pooled over methods from PBE and r²SCAN to hybrids and G₀W₀, it took 0.2 eV off the gap in the median, and up to 0.6."]}, "run_times": {"this_calculation": ["The learned potential PET-OMat, first guess at the structure, which DFT may not use (20 atoms): 19 s on 4 vCPUs (Intel Xeon).", "VASP, BEEF-vdW single point, 4 runs (20 atoms): from 98 s (40 k-points, light settings) to 4.5 min (40 k-points, spin-polarised, light settings) on 32 vCPUs (AMD EPYC), summing to 13 min.", "The learned potential PET-OMat, finite-difference Hessian to precondition DFT's relaxation (20 atoms): 10 s on 4 vCPUs (Intel Xeon).", "VASP, BEEF-vdW relaxation (20 atoms, 32 k-points, 3 steps): 4.9 min on 32 vCPUs (Intel Xeon).", "VASP, BEEF-vdW single point with band energies (20 atoms, 84 k-points, bands at 74 k-points): 7.2 min on 32 vCPUs (AMD EPYC).", "Together these used 13 vCPU-hours."]}}